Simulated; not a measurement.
{"step": "MoCpN(CO)2* → MoCp(CO)2* + N*", "abbreviations": {"Cp": "cyclopentadienyl, C5H5"}, "face": "Mo(110)", "about": "Part of a network of reactions for the thermal atomic layer deposition of Mo on itself. The slab was cut from the crystal at rev-vdW-DF2's lattice (a = 3.149 Å), and is 6.7 Å thick, with its lowest 50% of atoms held. In rev-vdW-DF2's tests of this slab with Cl, CO and an adatom, a finer k-mesh than the energies' moved an energy of adsorption by up to 0.03 eV (1.5%), a wider cell (where the site was the same) by 0.02 eV (0.8%), and more held layers by 0.02 eV (0.9%), where the percentages are of those energies' mean size. ", "method": "Plane-wave PAW DFT in our DFT code. rev-vdW-DF2 made the structures and vibrations, from starts that learned potentials proposed, and r²SCAN+rVV10, optB88-vdW and RPBE are single points on those structures. optB88-vdW is close kin to rev-vdW-DF2, so their agreement shows little, and RPBE has no dispersion, so it binds large fragments too weakly. A star marks what is adsorbed. Each fragment is alone in its cell on a clean face, where a film that grows is crowded and rough. Energies are electronic, with no zero-point energy unless they say so. The slab is Mo100, with its lowest 50 atoms held, in a cell of 1.75 nm² by 25 Å, with a dipole correction. Its k-mesh is 2×2 shifted for structures and 3×3 for energies, which are extrapolated from a Gaussian smearing of 0.2 eV. Each energy had a search for lower electronic states. rev-vdW-DF2's also tested for a magnet, and the other methods have spin only where it found one. Wavenumbers are with the slab held still, so by the reduced mass the stretch of a bond to one of its atoms is too low, by up to about half where that atom is much the lighter. Reactants and products are each at their lowest found, and apart, from runs that aren't among those timed here. Atoms count as bonded within 1.22 times the sum of their covalent radii plus 0.1 Å, and hollows of different stacking aren't told apart.", "search": "The learned potential PET-MAD began 18 scans and 40 guesses with the bonds half made, and refined the lowest, which it also tried at 24 other places. Another learned potential climbed from 32 copies of the lowest tops. DFT tried 4 of the lowest paths, and a lower one may exist. Moves between sites and conformers are taken to be faster than the step. One calculator jumped between all these structures, which is the likely cause of any warning on its trajectory's energy.", "known_errors": ["Against 15 barriers of small molecules on Ru, Rh, Ir and NiAl, derived from measurements (three are those of functionals that match molecular beams, one of them RPBE), the mean absolute error was 0.41 eV (46% of the mean size) in rev-vdW-DF2, 0.50 (55%) in r²SCAN+rVV10, 0.35 (39%) in optB88-vdW and 0.16 (18%) in RPBE. On average rev-vdW-DF2 put the 7 from the gas 0.56 eV (77%) too low, the 5 splittings on the surface 0.29 eV (31%) too low and the 3 recombinations 0.28 eV (22%) too high. In rev-vdW-DF2, 29 differences between them of over 0.2 eV (0.87 on average) were 58% off, and 86% had the right sign. So rev-vdW-DF2 missed our pass mark (0.2 eV and 25%, with differences under 50% off and 85% right in sign). RPBE met it. Trends between faces are barely tested. No measured case had a halogen, a precursor or a large ligand, or was on Mo or a silicide.", "In all 26 whole reactions that were checked against tabulated enthalpies (of metal halides, carbonyls and RuO₄), all four methods put the way from the gaseous precursor to the film too far uphill, by a mean 1.6 to 1.9 eV a molecule (47% to 57% of the mean size). Their spread doesn't show this error, and how it's shared among the steps is unknown.", "A random 162 steps were searched again on PET-MAD alone, about three times as hard and from another seed. In rev-vdW-DF2 its top was over 0.1 eV lower (about 14% of a typical barrier) in 24, and that much higher in 11. Only 10 of the lower ones were converged saddles that lead to the products, and those were at most 0.5 eV lower.", "As a test of the program alone, VASP made r²SCAN+rVV10 single points on the same structures for 1099 steps of smaller fragments without spin. Its barriers differed from our DFT code's by a mean 0.004 eV (0.6% of their mean size), and by at most 0.03."], "outcome": "The top is a saddle that was converged on DFT's forces, with a negative curvature along its mode. DFT relaxations from its two sides gave the structures before and after it. Those could stop at 0.05 eV/Å, so either may be a shelf and no true minimum.", "top_above_the_reactants_eV": {"rev-vdW-DF2": 0.93, "r²SCAN+rVV10": 0.94, "optB88-vdW": 0.9, "RPBE": 0.82, "range": "0.12 eV, 13% of their mean size (0.04 eV without RPBE)"}, "reaction_energy_eV": {"rev-vdW-DF2": 0.31, "r²SCAN+rVV10": 0.23, "optB88-vdW": 0.27, "RPBE": 0.21, "range": "0.10 eV, 39% of their mean size (0.08 eV without RPBE)", "signs": "agree"}, "rates": {"about": "By transition-state theory, at kT/h over the highest in free energy of the top and the two sides, with no tunnelling, diffusion or count of equivalent paths. Where two fragments meet, a constant is per site, and is to be multiplied by both coverages. The adsorbate's atoms vibrate harmonically on a rigid slab, with imaginary modes and those under 50 cm⁻¹ raised to that, which understates the entropy of what is loosely bound.", "°C": [200, 300, 400], "forward": {"rev-vdW-DF2_zero_point_change_to_the_top_eV": -0.05, "rev-vdW-DF2_prefactor_over_the_top_at_300_°C_per_s": "1.5e+13", "log10_rate_constant_per_s": {"rev-vdW-DF2": [3.8, 5.5, 6.7], "r²SCAN+rVV10": [3.6, 5.3, 6.6], "optB88-vdW": [4.1, 5.7, 6.9], "RPBE": [4.9, 6.4, 7.5], "range": [1.3, 1.1, 0.9], "range_without_RPBE": [0.5, 0.4, 0.3]}}, "backward": {"rev-vdW-DF2_zero_point_change_to_the_top_eV": 0.01, "rev-vdW-DF2_prefactor_over_the_top_at_300_°C_per_s": "3.1e+12", "log10_rate_constant_per_s": {"rev-vdW-DF2": [5.9, 7.0, 7.9], "r²SCAN+rVV10": [4.8, 6.2, 7.1], "optB88-vdW": [5.7, 6.9, 7.8], "RPBE": [5.9, 7.1, 7.9], "range": [1.1, 0.9, 0.8], "range_without_RPBE": [1.1, 0.8, 0.8]}}}, "in_rev-vdW-DF2": {"apart": {"MoCpN(CO)2*": "Mo to 3 Mo; C to 3 Mo (×2); O to 2 Mo (×2); N to 3 Mo", "MoCp(CO)2*": "Mo to 4 Mo; C to 3 Mo (×2); O to 2 Mo (×2)", "N*": "N to 3 Mo"}, "along_the_path": {"before": {"eV_against_the_top_on_the_structures_mesh": -0.22, "parting_Mo1–N16_Å": 2.27, "bonded": "Mo to 4 Mo; C to 3 Mo (×2); O to 1 Mo; O to 2 Mo; N to 3 Mo"}, "top": {"eV_against_the_top_on_the_structures_mesh": 0.0, "parting_Mo1–N16_Å": 3.02, "bonded": "Mo to 4 Mo; C to 3 Mo (×2); O to 1 Mo; O to 2 Mo; N to 3 Mo"}, "after": {"eV_against_the_top_on_the_structures_mesh": -0.36, "parting_Mo1–N16_Å": 3.87, "bonded": "Mo to 4 Mo; C to 3 Mo (×2); O to 1 Mo; O to 2 Mo; N to 3 Mo"}}, "at_the_top": {"bonds_to_the_slab_Å": {"Mo1–Mo(s)": [2.71, 2.76, 2.81, 3.36], "C12–Mo(s)": [2.29, 2.29, 2.3], "O13–Mo(s)": [2.09], "C14–Mo(s)": [2.13, 2.25, 2.27], "O15–Mo(s)": [2.13, 2.3], "N16–Mo(s)": [1.95, 1.96, 2.21]}, "own_bonds_Å": {"Mo1–C2": 2.35, "Mo1–C4": 2.35, "C2–C4": 1.43, "Mo1–C6": 2.36, "C4–C6": 1.42, "Mo1–C8": 2.35, "C6–C8": 1.43, "Mo1–C10": 2.35, "C2–C10": 1.42, "C8–C10": 1.43, "Mo1–C12": 2.0, "C12–O13": 1.3, "Mo1–C14": 2.09, "C14–O15": 1.37}, "bader_charge_e": -2.85, "bader_charges_e": {"Mo1": 1.07, "C2": -0.11, "C4": -0.12, "C6": -0.13, "C8": -0.13, "C10": -0.11, "C12": -0.08, "O13": -1.08, "C14": -0.28, "O15": -1.07, "N16": -1.22}, "work_function_eV": {"clean": 4.84, "with_it": 4.43}, "d_band_centre_of_the_bonded_atoms_when_clean_eV": -0.2, "largest_move_of_a_slab_atom_Å": 0.16, "wavenumbers_cm-1": "41 50 64 80 129 130 140 149 236 310 314 324 332 340 359 396 433 458 468 494 523 545 588 588 791 814 816 822 822 888 900 995 1002 1031 1046 1051 1109 1227 1246 1343 1349 1410 1418 3139 3140 3151 3153 3161", "structure_Å": "Mo1 0.00 0.00 2.18; C2 -0.31 0.84 4.35; H3 -0.83 1.78 4.49; C4 1.10 0.69 4.15; H5 1.82 1.49 4.11; C6 1.37 -0.70 3.97; H7 2.34 -1.14 3.78; C8 0.13 -1.41 4.06; H9 0.00 -2.48 3.93; C10 -0.90 -0.45 4.30; H11 -1.97 -0.67 4.39; C12 0.07 1.93 1.63; O13 0.19 3.12 2.13; C14 -1.91 -0.36 1.41; O15 -3.23 -0.34 1.76; N16 1.00 -2.68 1.21; Mo(s) -0.59 -1.63 0.10; Mo(s) -1.37 1.15 0.01; Mo(s) 2.20 -1.54 0.16; Mo(s) 1.41 0.99 0.02; Mo(s) 0.42 3.60 0.11; Mo(s) -3.22 -1.60 0.04; Mo(s) -4.17 0.99 0.14; Mo(s) 0.42 -4.15 0.08"}}, "notes": ["Whatever has over nine atoms other than H is in a wider cell than the rest. Each energy is taken against its own cell's clean slab."], "doubts": ["Some of these results are doubtful; see the notes after them."], "notes_on_the_results": {"doubts": ["On a rigid slab the saddle has no imaginary mode, so its lowest one is left out of the rates."]}, "run_times": ["a search for a fragment's poses with the learned potential PET-MAD (116 atoms): 1,211 s on 16 vCPUs (AMD EPYC).", "a search for a step's saddles with the learned potential PET-MAD (116 atoms): 1,750 s on 16 vCPUs (AMD EPYC).", "rev-vdW-DF2 search for a saddle and its ends in our DFT code, with the learned potential PET-MAD choosing the steps, 2 runs (116 atoms): 1,101 to 2,699 s each on 16 vCPUs (AMD EPYC).", "rev-vdW-DF2 relaxation of a slab in our DFT code (100 atoms): 112 s on 16 vCPUs (AMD EPYC).", "rev-vdW-DF2 single point on a slab in our DFT code, with a search for lower electronic states, 3 runs (100 to 116 atoms): 64 to 1,060 s each on 16 vCPUs (AMD EPYC).", "r²SCAN+rVV10 single point on a slab in our DFT code, with a search for lower electronic states, 2 runs (100 to 116 atoms): 253 to 421 s each on 16 vCPUs (AMD EPYC).", "optB88-vdW single point on a slab in our DFT code, with a search for lower electronic states, 2 runs (100 to 116 atoms): 78 to 171 s each on 16 vCPUs (AMD EPYC).", "RPBE single point on a slab in our DFT code, with a search for lower electronic states, 2 runs (100 to 116 atoms): 63 to 147 s each on 16 vCPUs (AMD EPYC).", "searches for saddles and their ends with a learned potential, and not DFT (116 atoms): 21 s on one shared H100.", "rev-vdW-DF2 force constants of an adsorbate by finite differences in our DFT code, 3 runs (116 atoms): 1,779 to 3,117 s each on 16 vCPUs (AMD EPYC, Intel Xeon)."]}